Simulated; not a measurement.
{"formula": "Cs4Sr3F10", "space_group": "I4/mmm", "property": "electric field gradients and quadrupole couplings", "method": {"name": "r²SCAN", "program": "dft", "known_error": "In our tests on 74 crystals, 83 quadrupole couplings of various elements lay typically 10% from the measured ones, and within 25% four times in five, though small ones can be far off."}, "notes": ["The gradients are for atoms at rest. Vzz is the tensor's principal value of largest size. A coupling is the size of eQVzz/h, for the isotope's tabulated quadrupole moment Q (Stone, IAEA, INDC(NDS)-0833, 2021). A site's number counts its element's sites in the structure's order.", "The remaining notes are on the crystal's structure and ground state.", "The gap of a halide in r²SCAN is typically 25 to 35% too narrow, by our tests."], "values": {"sites": {"Cs1": {"Vzz_1e21_V_per_m2": -6.56, "asymmetry": 0.0, "Vzz_axis": "along c (towards a neighbouring F)", "isotope": "133Cs", "quadrupole_coupling_size_MHz": 0.544, "highest_NQR_line_MHz": 0.117}, "Cs2": {"Vzz_1e21_V_per_m2": 0.53, "asymmetry": 0.0, "Vzz_axis": "along c", "isotope": "133Cs", "quadrupole_coupling_size_MHz": 0.044, "highest_NQR_line_MHz": 0.009}, "Sr1": {"Vzz_1e21_V_per_m2": 0.197, "asymmetry": 0.0, "isotope": "87Sr", "quadrupole_coupling_size_MHz": 1.45, "highest_NQR_line_MHz": 0.242}, "Sr2": {"Vzz_1e21_V_per_m2": -0.29, "asymmetry": 0.0, "isotope": "87Sr", "quadrupole_coupling_size_MHz": 2.16, "highest_NQR_line_MHz": 0.36}, "F1": {"Vzz_1e21_V_per_m2": -0.74, "asymmetry": 0.08}, "F2": {"Vzz_1e21_V_per_m2": -0.61, "asymmetry": 0.0}, "F3": {"Vzz_1e21_V_per_m2": -1.16, "asymmetry": 0.0}, "F4": {"Vzz_1e21_V_per_m2": -0.66, "asymmetry": 0.29}}}, "structure": {"cell": {"a": 4.755, "c": 33.904}, "sites": [["Cs", "4e", 0, 0, 0.2955], ["Cs", "4e", 0, 0, 0.4304], ["Sr", "2a", 0, 0, 0], ["Sr", "4e", 0, 0, 0.1409], ["F", "4c", 0, 0.5, 0], ["F", "4e", 0, 0, 0.0703], ["F", "4e", 0, 0, 0.2113], ["F", "8g", 0, 0.5, 0.1395]], "relaxed_in": "r²SCAN", "starting_structure": "a calculated one from the Alexandria database"}, "ground_state": {"method": "r²SCAN", "program": "dft", "energy_above_hull_meV_per_atom": 18, "magnetic_order": "none"}, "run_times": {"this_property": ["r²SCAN single point with electric field gradients (17 atoms, 128 k-points): 26 s on 4 vCPUs (Intel Xeon)."]}}